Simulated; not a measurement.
{"formula": "SrZnAl", "space_group": "Pnma", "property": "Bader charges", "method": {"name": "r²SCAN, with Bader's analysis of the density", "program": "our DFT code", "known_error": "In our tests on over 100 crystals, our DFT code's and VASP's mean charges of an element differed by 0.01 e in the median, and by about 0.3 e at most, in perchlorates, where our DFT code's match a calculation with all the electrons."}, "notes": ["A Bader charge is not an oxidation state: in a salt it's usually smaller, and in an alloy it also counts how the atoms share the space.", "Our own script averages the atoms' charges, and gives any maximum of the density on a bond between two like atoms of a non-metal or metalloid to those atoms.", "Electrons between the atoms, as in an electride, count as an atom's unless the density has a maximum there."], "values": {"mean_charges_e": {"Sr": 1.29, "Zn": -1.04, "Al": -0.25}, "mean_basin_volumes_Å3": {"Sr": 20.2, "Zn": 27.1, "Al": 25.3}}, "structure": {"cell": {"a": 7.78, "b": 4.66, "c": 8.016}, "sites": [["Sr", "4c", 0.0051, 0.25, 0.1963], ["Zn", "4c", 0.3123, 0.25, 0.9117], ["Al", "4c", 0.1774, 0.25, 0.5822]], "relaxed_in": "r²SCAN", "starting_structure": "a calculated one from the Alexandria database"}, "ground_state": {"method": "r²SCAN", "program": "our DFT code", "energy_above_hull_meV_per_atom": 20, "magnetic_order": "none"}, "run_times": {"this_property": ["Our DFT code, r²SCAN single point with Bader charges (12 atoms, 300 k-points): 13 s on 16 vCPUs (AMD EPYC)."]}}